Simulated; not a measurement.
{"formula": "ScNi2Ga", "space_group": "P6_3/mmc", "property": "optical response and colour of a metal", "method": {"name": "r²SCAN", "program": "dft", "known_error": "In our tests on 21 metals, its reflectance near 633 nm missed the measured one by 4 percentage points in the median, but by 19 to 28 in copper, TiN and AuAl₂, and in an earlier test by 38 in VN."}, "notes": ["The spectrum is that of independent particles, without local fields or spin–orbit coupling. The free electrons' damping isn't calculated, but taken as 0.1 eV. The transitions between bands are smeared by 0.1 eV, and their lifetimes, which would smooth peaks and dips, are left out.", "A reflectance is a flat surface's at normal incidence, and the colour is that of its mirror reflection in daylight. They and ε are means over polarisations. The film is free-standing and has that mean ε, and the sunlight is AM1.5G. The sphere is far smaller than the wavelength, and a value for a range is a mean over photon energy.", "The lowest plasmon is taken as the first energy at which ε₁ rises through zero with an ε₂ under 2, or under 5 if that zero is sharp. The strongest peak of energy loss can lie far higher. Over 8 eV ε₁ often grazes zero, so the plasmon can be many eV wide, and another zero could have counted. Its energy hasn't been tested against measurement."], "structure": {"cell": {"a": 4.047, "c": 8.042}, "sites": [["Sc", "2c", "1/3", "2/3", 0.25], ["Ni", "4f", "1/3", "2/3", 0.58], ["Ga", "2a", 0, 0, 0]], "relaxed_in": "r²SCAN", "starting_structure": "a calculated one from the Open Quantum Materials Database"}, "values": {"unscreened_plasma_energy_of_free_electrons_eV": 4.87, "least_unscreened_plasma_energy_over_polarisations_eV": 3.9, "polarisation_of_plasmon_and_onset": "across c", "lowest_plasmon_eV": 14.28, "interband_onset_eV": null, "reflectance_percent": {"450 nm": 45, "550 nm": 46, "633 nm": 57, "650 nm": 59}, "permittivity_at_633_nm": {"ε1": -3.8, "ε2": 13}, "interband_ε2": {"0.5 eV": 78, "0.75 eV": 28, "1 eV": 19, "1.25 eV": 21, "1.5 eV": 21, "2 eV": 13, "3 eV": 11, "5 eV": 6.2}, "plasmonic_quality_−ε1/ε2_at_633_nm": 0.28, "colour_CIELAB": {"L*": 75, "a*": 5, "b*": 4, "C*": 7}, "sunlight_absorbed_by_an_opaque_piece_percent": 40, "daylight_through_a_10_nm_film_percent": 33, "width_of_hyperbolic_range_eV": 0.0, "absorption_of_a_small_sphere_in_water_um2_per_um3": {"400 to 700 nm": 20, "700 to 1350 nm": 5.6}, "mean_interband_ε2_from_800_to_2500_nm": 27}, "ground_state": {"method": "r²SCAN", "program": "dft", "energy_above_hull_meV_per_atom": 19, "magnetic_order": "none"}, "notes_on_the_results": {"notes": ["The free electrons' plasma energy is 4.87 eV (5.3 across c and 3.9 along c). The plasmon is given for light polarised across c, where the crystal conducts best. That polarisation's ε₁ first rises through zero at 2.31 eV, but with an ε₂ of 11 that is too damped to count as a plasmon. The lowest zero that is sharp, or has little loss, is the plasmon at 14.28 eV.", "For light polarised across c, the ε₂ of the transitions between bands is already over 1 at 0.3 eV, the lowest energy that is looked at, so no onset is given. A clear window, in which it stays under 1 just above the plasmon, is looked for only where the plasmon lies under 5 eV.", "At 633 nm, by axis, ε is −7.6 + 11i across c and 3.9 + 17i along c. Depending on the polarisation, it reflects 62% across c and 48% along c, a contrast of 13 points by the unrounded values.", "The absorption of a small sphere of it in water has no strong, clear peak between 0.5 and 5 eV, but rises to 77 μm² per μm³ by 5 eV. The sphere's plasmon needs ε₁ near −3.5 and a small ε₂.", "From 1.09 eV to 2.31 eV, ε₁ is negative for one polarisation and positive for another, and that is the widest of several such stretches. But to count as hyperbolic it has to be larger in size than ε₂ in both, and no such range is 0.05 eV wide. Within that stretch it comes nearest at 1.28 eV, where ε is −14 + 26i across c and 8.5 + 18i along c."]}, "run_times": {"this_property": ["r²SCAN single point with independent-particle optics (8 atoms, 726 k-points, 128 bands, k·p interpolation between the k-points): 83 s on 4 vCPUs (AMD EPYC)."]}}